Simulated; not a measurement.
{"formula": "Y2NiPt3Ga4", "space_group": "P-4m2", "property": "magnetic ground state among collinear orders", "method": {"name": "r²SCAN", "program": "dft", "known_error": "On metals of V to Ni other than oxides and halides in our tests, it told rightly whether a magnet has a net moment or is an antiferromagnet in 82 of 96, made strong magnets' net moments 14% too large on average, and gave moments to 13 of 22 that have no magnetic order. Its competing phases and elements may have used any of our builds. Put on one zero, their energies agreed within 0.13 meV per atom in nine of ten, but about one magnetic run in fifty ended in another state."}, "notes": ["The moments are spins alone, and a site's is that within a sphere whose radius is about 0.4 of its atom's shortest bond.", "The values with spin–orbit coupling rest on a further run, with no atom moved and the spins started along c. All the others leave it out.", "Plain r²SCAN's moments in the antiferromagnetic metals that we tested were about right where the measured ones are large, but 1 to 2 μB too high where those are about 2 μB or less. Plain r²SCAN also gives moments, small or large, to many metals that have no magnetic order."], "caution": "Some of these results are doubtful; see the notes after them.", "values": {"magnetic_order": "antiferromagnetic", "kind_of_order_is_decided_in_this_method": false, "net_moment_μB_per_formula_unit": 0.0, "site_moments_μB": {"Ni": [0.38, -0.38]}, "with_spin_orbit": {"sizes_of_spin_moments_μB": {"Ni": 0.45}}, "without_it_on_the_same_k_points": {"sizes_of_spin_moments_μB": {"Ni": 0.45}}, "list_of_orders": [{"order": "the ground state's order (spins opposed in all of the Ni–Ni pairs at 4.08 Å and none at 10.73 Å)", "energy_meV_per_magnetic_atom": -4.4}, {"order": "parallel spins", "energy_meV_per_magnetic_atom": 0}, {"order": "spins opposed in none of the Ni–Ni pairs at 4.08 Å and all at 10.73 Å", "energy_meV_per_magnetic_atom": 0.8}, {"order": "spins opposed in all of the Ni–Ni pairs at 4.08 Å and all at 10.73 Å", "energy_meV_per_magnetic_atom": 2.1}]}, "structure": {"cell": {"a": 4.082, "c": 10.71}, "sites": [["Y", "2g", 0, 0.5, 0.2472], ["Ni", "1a", 0, 0, 0], ["Pt", "1b", 0.5, 0.5, 0], ["Pt", "2g", 0, 0.5, 0.6424], ["Ga", "1c", 0.5, 0.5, 0.5], ["Ga", "1d", 0, 0, 0.5], ["Ga", "2g", 0, 0.5, 0.8728]], "relaxed_in": "r²SCAN", "starting_structure": "a calculated one from the Alexandria database"}, "ground_state": {"method": "r²SCAN", "program": "dft", "energy_above_hull_meV_per_atom": 35}, "notes_on_the_results": {"notes": ["By their coarse meshes of k-points, the list's energies can be several meV off.", "The magnetic order is undecided, since the lowest states are too close to rank with confidence. One of them has a net moment of 0.3 μB per formula unit, and the values are for another. Spins are opposed in all of the Ni–Ni pairs at 4.08 Å and in none at 5.77 Å. The spins form alternating (110) layers, 2.9 Å apart.", "This is the lowest state found from eight collinear starts. The list's distances and energies, per Ni, are from rougher runs with fewer k-points, on the structure relaxed from parallel spins. With the two compared states relaxed and with the full k-points, this state lies 1.4 meV per Ni below parallel spins. The list leaves out the state without moments, which lies at +21."]}}